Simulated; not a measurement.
{"formula": "RbLiYCl5", "space_group": "C2/c", "property": "spin–orbit splittings at the band edges", "method": {"name": "r²SCAN with spin–orbit coupling", "program": "dft", "known_error": "In our tests on 11 semiconductors with no atom heavier than tellurium, r²SCAN's split-off energies were typically 5% under the measured ones (in Carrier and Wei, arXiv:cond-mat/0403409), while its gaps are usually too narrow, and its spin splittings have had only one test against measurement (Sakano et al., arXiv:1205.3005)."}, "notes": ["The bands, and so the gap, were made self-consistent with spin–orbit coupling, with no atom moved.", "The crystal has an inversion, which with time reversal keeps every level twofold, so no band's spins are split.", "The remaining notes are on the crystal's structure and ground state.", "The gap of a halide in r²SCAN+rVV10 is typically 25 to 35% too narrow, by our tests."], "values": {"r²SCAN_gap_without_the_coupling_eV": 5.33, "r²SCAN_gap_with_the_coupling_eV": 5.32, "valence_top_at": "Γ", "conduction_bottom_at": "Γ", "valence_spin_splitting_meV": 0, "valence_spin_splitting_coefficient_α_eV_Å": 0, "conduction_spin_splitting_meV": 0, "conduction_spin_splitting_coefficient_α_eV_Å": 0}, "structure": {"cell": {"a": 8.616, "b": 11.894, "c": 9.748, "beta": 111.02}, "sites": [["Rb", "4e", 0, 0.3522, 0.25], ["Li", "4e", 0, 0.6877, 0.25], ["Y", "4a", 0, 0, 0], ["Cl", "4e", 0, 0.0826, 0.25], ["Cl", "8f", 0.1088, 0.1997, 0.6079], ["Cl", "8f", 0.1918, 0.4295, 0.9369]], "relaxed_in": "r²SCAN+rVV10", "starting_structure": "a calculated one from the Alexandria database"}, "ground_state": {"method": "r²SCAN+rVV10", "program": "dft", "energy_above_hull_meV_per_atom": 40, "magnetic_order": "none"}, "notes_on_the_results": {"notes": ["Without the coupling, neither edge is a threefold level that lies clear of the other bands, so no split-off energy is given."]}, "run_times": {"this_property": ["r²SCAN single point (16 atoms, 3×3×3 k-mesh): 19 s on 4 vCPUs (Intel Xeon).", "r²SCAN single point (16 atoms, 100 k-points): 9 s on 16 vCPUs (AMD EPYC).", "r²SCAN single point with band energies (16 atoms, 3×3×3 k-mesh, bands at 55 k-points): 9 s on 16 vCPUs (AMD EPYC).", "r²SCAN single point with band energies (16 atoms, 3×3×3 k-mesh, bands at 5 k-points): 21 s on 4 vCPUs (Intel Xeon).", "r²SCAN+SOC single point with band energies (16 atoms, 3×3×3 k-mesh, with a search for the band edges over many further k-points): 16 s on 16 vCPUs (Intel Xeon).", "Together these used 12 vCPU-minutes."]}}